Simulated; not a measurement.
{"material": "amorphous Ge₃₅Te₆₅", "nominal_atomic_percent": {"Ge": 35.0, "Te": 65.0}, "how_its_cells_were_made": "A learned potential (a NEP) cooled 6 melts of about 100 atoms (starting temperature 1200 K) at 0.7 to 6.3 K/ps, under 0.3 GPa, and another, PET-MAD, annealed them. VASP, in r²SCAN+rVV10 without spin, then relaxed each glass's atoms and volume at 0 K. The melts were cooled under a load, which was chosen to bring six trial glasses near their measured densities. So fast a quench leaves more disorder than a real glass has, and the composition may really crystallise or unmix.", "cell": "Number 6 of 6. One cell's values scatter about the glass's.", "atoms_in_the_cell": {"Ge": 35, "Te": 65}, "structure": {"method": "A learned potential's quench, last relaxed in r²SCAN+rVV10 by our DFT code.", "cubic_cell_side_angstrom": 14.94, "positions_angstrom": {"Ge": [[4.79, 1.76, 8.75], [12.6, 6.88, 3.06], [1.91, 9.23, 12.6], [2.53, 4.46, 8.6], [14.61, 1.45, 7.74], [9.87, 0.77, 2.18], [10.17, 4.17, 3.77], [2.73, 1.32, 14.55], [10.35, 12.64, 10.78], [12.18, 1.09, 10.43], [2.47, 7.16, 10.75], [5.64, 11.21, 6.58], [4.54, 6.87, 2.69], [0.6, 10.14, 6.54], [7.36, 9.0, 1.94], [8.48, 5.56, 9.22], [12.82, 12.19, 11.56], [9.75, 7.71, 12.62], [13.61, 13.73, 5.3], [10.48, 7.16, 6.15], [6.26, 5.12, 10.53], [10.69, 4.75, 12.04], [5.62, 0.84, 12.22], [0.75, 8.27, 3.27], [8.09, 9.96, 8.04], [0.48, 1.12, 0.62], [8.05, 14.59, 14.14], [14.54, 5.69, 14.31], [12.29, 2.73, 0.86], [4.05, 0.07, 5.13], [4.08, 12.19, 14.02], [5.29, 8.88, 11.86], [3.68, 3.1, 2.45], [0.21, 14.13, 8.74], [3.91, 11.13, 2.69]], "Te": [[2.73, 13.59, 8.62], [3.88, 3.71, 14.84], [2.86, 7.98, 6.19], [2.17, 6.62, 1.64], [8.29, 13.66, 1.63], [1.85, 2.57, 6.89], [12.9, 11.8, 14.19], [2.89, 10.82, 7.76], [12.47, 0.32, 1.85], [6.61, 6.53, 1.18], [2.59, 4.45, 11.21], [14.51, 10.4, 10.6], [13.56, 3.07, 9.48], [6.3, 0.62, 6.76], [6.47, 13.28, 12.52], [1.18, 6.65, 8.23], [10.5, 14.21, 13.21], [1.92, 10.4, 0.19], [12.94, 4.21, 2.95], [11.81, 6.05, 14.14], [5.95, 11.05, 0.75], [7.85, 9.53, 11.54], [4.34, 4.81, 4.39], [10.63, 2.06, 12.3], [6.44, 13.2, 8.27], [14.14, 2.93, 13.93], [0.42, 12.73, 0.03], [6.77, 1.95, 14.29], [9.67, 3.06, 0.82], [6.96, 3.42, 4.47], [3.79, 10.98, 11.48], [3.97, 7.59, 13.66], [13.72, 8.44, 1.37], [12.3, 8.82, 7.05], [0.94, 13.89, 4.12], [9.14, 11.07, 13.51], [10.1, 7.43, 3.55], [13.17, 8.53, 12.27], [14.23, 14.47, 11.33], [5.25, 7.64, 9.58], [8.23, 5.46, 12.9], [5.43, 12.77, 4.4], [9.44, 1.59, 4.64], [13.77, 12.27, 7.51], [5.48, 1.21, 2.94], [1.25, 2.33, 2.9], [4.92, 8.98, 4.22], [10.83, 14.48, 8.9], [10.74, 6.63, 10.12], [8.37, 10.51, 5.38], [3.02, 0.69, 12.01], [6.99, 1.93, 10.31], [5.08, 4.38, 7.91], [3.85, 14.4, 1.14], [11.87, 12.42, 3.8], [9.65, 12.96, 5.36], [14.15, 6.86, 5.15], [14.76, 6.27, 11.62], [12.87, 1.24, 5.82], [0.92, 11.04, 4.01], [10.6, 10.13, 8.97], [9.3, 3.44, 7.89], [9.67, 9.13, 0.44], [11.38, 4.65, 6.43], [8.04, 7.28, 7.16]]}}, "density": {"method": "The volume that VASP's r²SCAN+rVV10 gave after the learned potential's quench.", "known_error": "It was about 4% under the measured density in 32 chalcogenide glasses and films.", "g_per_cm3": 5.4}, "thermal_conductivity": {"method": "Calculated by the harmonic theory of Allen and Feldman, in r²SCAN+rVV10 without spin, by our plane-wave PAW DFT code. That relaxed the cell's atoms again at its volume, to 0.003 eV/Å, and found its force constants by perturbation theory, at 300 eV and Γ. They were interpolated to 4×4×4 wavevectors. The long-ranged forces of the Born charges are left out in this cell, and the levels there are smeared by 0.05 eV. A mode's diffusivity sums its couplings to the others by the heat flux, and we gave that sum's delta function a Gaussian's standard deviation of 0.29 meV, which is four spacings of the lower half of the modes. The modes have Bose–Einstein statistics, and the structure is frozen at every temperature. Anharmonicity, the long free paths of sound waves, any electrons' heat and a film's interfaces are left out.", "known_error": "It usually reads low, and it failed its check on changes. For about 35 chalcogenide glasses and films at room temperature, it gave a median of about 0.75 of the measured value, and 0.6 to 1.15 for eight in ten. Most bulk selenides read about 0.7, as did Ge₂Sb₂Te₅, the best-measured film, while one laboratory's films and two Te-rich glasses mostly read high. It followed the changes among bulk Ge–Ga–Se glasses, but among like tellurides it did worse than assuming none. Other temperatures are unchecked, and many such glasses soften or crystallise below 600 K.", "at_300_k_w_per_m_k": 0.136, "along_x_y_and_z_at_300_k_w_per_m_k": [0.13, 0.146, 0.13], "by_temperature_w_per_m_k": {"100 K": 0.128, "150 K": 0.133, "200 K": 0.134, "250 K": 0.135, "300 K": 0.136, "400 K": 0.136, "500 K": 0.136, "600 K": 0.136}, "notes_on_the_results": {"cautions": ["Its response to a field was very uneven, or off by over 10% by the program's estimate, so it was run again without the field."]}}, "notes_on_the_results": {"remarks": ["2 of the 6 melts showed Bragg peaks at first, and ended amorphous only when cooled again, faster."]}, "run_times": ["r²SCAN+rVV10 relaxation, perturbation theory with a field and Allen–Feldman sums in our DFT code (100 atoms): 3,084 s on 16 vCPUs (AMD EPYC).", "r²SCAN+rVV10 relaxation, perturbation theory and Allen–Feldman sums in our DFT code (100 atoms): 2,541 s on 16 vCPUs (AMD EPYC)."]}